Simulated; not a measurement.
{"formula": "InSnF3", "space_group": "Cm", "property": "infrared spectrum", "method": {"name": "r²SCAN+rVV10, from the harmonic vibrations at Γ and the Born charges, with the response to a field in r²SCAN", "program": "dft", "known_error": "In our tests of r²SCAN on 200 measured infrared and Raman lines of 41 crystals, half of the frequencies were within 1.6% and nine in ten within 7%, soft ones worst, but no intensity was compared with a measurement."}, "notes": ["By symmetry, the optical modes are 8A′ + 4A″, seen in both Raman and infrared spectra.", "Only a few kinds of bond are examined in naming a mode's motion, so it may also stretch others.", "The lines are at their harmonic, transverse frequencies. Stability away from Γ wasn't calculated. Intensities are areas, averaged over directions and for a mole of the formula as it's written. A relative one has the largest as 100. Brackets give the direction of the field that is absorbed. Only the main shares of the kinetic energy are given.", "The values leave out spin–orbit coupling.", "The remaining notes are on the crystal's structure and ground state.", "The gap of a halide in r²SCAN+rVV10 is typically 25 to 35% too narrow, by our tests."], "caution": "Some of these results are doubtful; see the notes after them.", "values": {"infrared_active_lines": 12, "strongest_line_cm-1": 119, "its_intensity_km_per_mol": 474, "total_intensity_km_per_mol": 2108, "highest_polar_longitudinal_frequency_cm-1": 479, "lines": [{"frequency_cm-1": 59, "symmetry": "A″ (∥ b)", "relative_intensity": 18, "raman_active": true, "kinetic_energy": "Sn 57%, In 38%"}, {"frequency_cm-1": 69, "symmetry": "A′ (⊥ b)", "relative_intensity": 6, "raman_active": true, "kinetic_energy": "In 47%, F 37%, Sn 16%"}, {"frequency_cm-1": 99, "symmetry": "A′ (⊥ b)", "relative_intensity": 0, "raman_active": true, "kinetic_energy": "F 46%, Sn 30%, In 24%"}, {"frequency_cm-1": 119, "symmetry": "A″ (∥ b)", "relative_intensity": 100, "raman_active": true, "kinetic_energy": "F 77%, In 22%"}, {"frequency_cm-1": 124, "symmetry": "A′ (⊥ b)", "relative_intensity": 17, "raman_active": true, "kinetic_energy": "F 68%, In 24%"}, {"frequency_cm-1": 185, "symmetry": "A′ (⊥ b)", "relative_intensity": 36, "raman_active": true, "kinetic_energy": "F 71%, Sn 16%"}, {"frequency_cm-1": 203, "symmetry": "A″ (∥ b)", "relative_intensity": 42, "raman_active": true, "kinetic_energy": "F 99%"}, {"frequency_cm-1": 217, "symmetry": "A′ (⊥ b)", "relative_intensity": 19, "raman_active": true, "kinetic_energy": "F 80%"}, {"frequency_cm-1": 254, "symmetry": "A′ (⊥ b)", "relative_intensity": 41, "raman_active": true, "kinetic_energy": "F 74%, Sn 25%"}, {"frequency_cm-1": 345, "symmetry": "A″ (∥ b)", "relative_intensity": 3, "raman_active": true, "kinetic_energy": "F 100%", "motion": "stretches Sn–F"}, {"frequency_cm-1": 350, "symmetry": "A′ (⊥ b)", "relative_intensity": 71, "raman_active": true, "kinetic_energy": "F 94%", "motion": "stretches Sn–F"}, {"frequency_cm-1": 400, "symmetry": "A′ (⊥ b)", "relative_intensity": 91, "raman_active": true, "kinetic_energy": "F 91%", "motion": "stretches Sn–F"}]}, "structure": {"cell": {"a": 8.89, "b": 4.154, "c": 6.189, "beta": 122.66}, "sites": [["In", "2a", 0, 0, 0], ["Sn", "2a", 0.4859, 0, 0.4767], ["F", "2a", 0.0701, 0, 0.64], ["F", "2a", 0.5484, 0, 0.8588], ["F", "2a", 0.7519, 0, 0.5947]], "relaxed_in": "r²SCAN+rVV10", "starting_structure": "a calculated one, made by putting other elements into a structure from the Materials Project or the Crystallography Open Database and relaxing it with the learned potential PET-OMat"}, "ground_state": {"method": "r²SCAN+rVV10", "program": "dft", "energy_above_hull_meV_per_atom": 97, "magnetic_order": "none"}, "notes_on_the_results": {"notes": ["The second strongest line, at 400 cm⁻¹, is 91% as strong as the strongest, so a small error could make them change places.", "The Born charges, as means over directions and each element's atoms, are 1.98 for In, 3.12 for Sn and −1.70 for F. A line's dipole needn't follow from the mean Born charges, since their principal values run from 1.45 to 2.56 for In, from 2.50 to 3.60 for Sn and from −3.14 to −0.49 for F.", "The remaining notes are on the crystal's structure and ground state.", "The crystal's relaxation began in space group P1 with 5 atoms in the primitive cell, and ended within 0.03 Å of the higher symmetry of space group Cm."]}, "run_times": {"this_property": ["r²SCAN+rVV10 finite-difference Γ-point phonons with their ground state (5 atoms, 168 k-points): 52 s on 16 vCPUs (AMD EPYC).", "r²SCAN DFPT permittivity and Born charges with their ground state (5 atoms, 168 k-points, further k-points of its own for the field's response): 34 s on 4 vCPUs (Intel Xeon Platinum 8488C).", "Together these used 16 vCPU-minutes."]}}